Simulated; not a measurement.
{"material": "amorphous In₄₅Sn₂₉Ga₂₆ oxide", "family": "amorphous oxide semiconductors", "design": {"base": "In", "second": "Sn", "second_percent": 29, "third": "Ga", "third_percent": 26, "fourth": null, "fourth_percent": 0}, "nominal_atomic_percent": {"Ga": 9.83, "In": 17.01, "O": 62.19, "Sn": 10.96}, "method": "One cell of this glass, which learned potentials quenched from the melt and DFT then relaxed. One cell's values scatter about the glass's. Springs kept the hot anions from pairing. So fast a quench leaves more disorder than a real glass has, and the composition may really crystallise or unmix. VASP then calculated the cells in r²SCAN+rVV10 at one k-point, without spin. A cell counts as relaxed if no force is over 0.15 eV/Å. A learned potential proposes how the ions follow a strain or a field, and directions in which it slides are pinned. That can leave one cell's modulus a fifth too high. The moduli are Voigt's averages, an upper bound. Neighbours are counted within 1.32 times the cation's usual distance to its three nearest anions, and their means are over the cations. The mean bond length averages each kind of bond's median. The formation energy is from the elements' crystals and molecules, whose runs had their own cutoff and k-meshes, with no correction. The electrons' responses are plain r²SCAN's. ε∞ is from our DFT code, by perturbation theory on a 3×3×3 mesh, with the cells as VASP had relaxed them. The ions' part of κ is VASP's, with Born charges from a finite field at one k-point. The spectrum is VASP's, of independent electrons on a 3×3×3 mesh, with the empty bands raised by HSE06's shift. Tauc's line is fitted where α is 30,000 to 200,000 per cm, and no gap is given where it ends well below the cells' lowest transitions. The index is at 633 nm, from our DFT code's ε∞, with that spectrum's dispersion.", "check_against_measurements": {"summary": "Against measurements on dense films and bulk glasses of oxides and oxynitrides, this method's mean error, and its root-mean-square error in a change, were: density 1% low and 5% (45 cases); Young's modulus 18% low and 21% (29 cases); index 1% high and 3% (34 cases); dielectric constant κ 3% low and 37% (76 cases); Tauc gap 13% low and 23% (31 cases, and 1 with no value). Over amorphous materials of all sorts, they were 1% high and 2% for 50 bond lengths, and 1% high and 13% for 53 coordination numbers. No formation energy or thermal conductivity was compared. Those cases had ε∞ from VASP's finite field at one k-point, so the index and κ with our DFT code's ε∞ haven't been compared with measurements.", "properties": {"density": {"bar": "met", "least_change_taken_as_resolved": "12%"}, "Young's modulus": {"bar": "missed, with an error in a change of 21% (23% among films), against a bar of 11% and 64% for predicting no change", "least_change_taken_as_resolved": "26%"}, "refractive index": {"bar": "missed, with an error in a change of 4.1% among films, against a bar of 3.5% and 19% for predicting no change", "least_change_taken_as_resolved": "7%"}, "dielectric constant κ": {"bar": "missed, with an error in a change of 37% (45% among films), against a bar of 15% and 90% for predicting no change", "least_change_taken_as_resolved": "57%"}, "mean bond length": {"bar": "missed, with an error in a change of 2.7% among films, against a bar of 2% and 22% for predicting no change", "least_change_taken_as_resolved": "4%"}, "mean coordination number": {"bar": "missed, with an error in a change of 13% (15% among films), against a bar of 10% and 69% for predicting no change", "least_change_taken_as_resolved": "17%"}}}, "atoms_in_the_cell": {"Ga": 10, "In": 18, "O": 64, "Sn": 11}, "density_g_per_cm3": 6.479, "youngs_modulus_gpa": 103.231, "mean_coordination": 5.667, "mean_bond_length_angstrom": 2.087, "formation_energy_ev_per_atom": -1.82, "static_dielectric_constant": 17.744, "refractive_index": 2.127, "bulk_modulus_gpa": 98.039, "shear_modulus_gpa": 38.97, "electronic_dielectric_constant": 4.282, "hse06_gap_between_levels_at_gamma_ev": 2.184, "failures": [], "structure_from_the_learned_potential": {"cubic_cell_side_angstrom": 10.949, "positions_angstrom": {"Ga": [[2.136, 0.465, 6.086], [3.674, 8.95, 7.071], [4.505, 3.244, 10.86], [10.012, 4.769, 10.473], [7.579, 0.681, 8.683], [3.972, 1.142, 8.604], [5.799, 9.192, 4.458], [1.185, 2.816, 8.305], [5.401, 8.23, 1.592], [5.561, 0.072, 0.153]], "In": [[3.472, 5.454, 8.355], [10.3, 9.854, 4.003], [5.08, 6.402, 5.812], [6.511, 3.614, 8.183], [9.177, 4.853, 6.709], [9.726, 4.046, 2.676], [9.43, 1.682, 10.61], [2.736, 8.47, 3.66], [3.602, 4.816, 2.616], [0.286, 10.399, 8.384], [5.836, 0.713, 6.125], [7.7, 0.929, 2.78], [3.896, 3.293, 5.499], [4.475, 0.682, 3.17], [8.516, 9.283, 0.55], [9.571, 1.737, 5.819], [1.088, 7.564, 6.275], [5.577, 8.751, 9.222]], "O": [[1.839, 6.855, 8.339], [0.339, 0.163, 2.693], [9.967, 6.212, 2.915], [7.956, 2.931, 3.107], [0.002, 5.821, 6.041], [9.941, 5.785, 8.823], [0.732, 8.311, 4.276], [4.763, 1.486, 10.338], [10.162, 3.568, 4.621], [5.662, 2.347, 4.83], [1.345, 1.046, 7.746], [5.904, 0.804, 1.746], [6.332, 10.891, 4.161], [10.289, 8.89, 1.753], [8.014, 5.522, 5.043], [3.249, 7.569, 5.569], [2.745, 10.86, 4.253], [4.867, 4.621, 6.898], [5.823, 1.603, 8.018], [0.271, 6.206, 0.221], [7.459, 8.257, 7.869], [6.336, 7.502, 4.606], [8.828, 8.524, 4.862], [0.449, 0.896, 10.755], [10.572, 3.167, 7.134], [7.681, 0.034, 6.913], [9.056, 0.538, 4.23], [0.362, 3.445, 9.883], [9.515, 3.472, 0.74], [7.445, 5.423, 7.763], [4.595, 9.159, 3.025], [0.878, 9.233, 10.055], [2.518, 0.837, 1.4], [1.143, 1.866, 5.188], [5.565, 3.807, 1.302], [7.283, 8.384, 2.09], [9.364, 0.092, 9.09], [2.726, 2.406, 9.436], [1.97, 8.691, 1.658], [7.846, 3.121, 6.243], [5.036, 9.679, 6.048], [10.492, 8.354, 7.657], [1.953, 9.61, 6.783], [0.772, 3.019, 2.159], [4.829, 9.329, 0.251], [6.891, 10.369, 9.943], [3.704, 1.391, 6.609], [8.09, 5.245, 10.554], [4.128, 10.182, 8.528], [4.907, 6.479, 1.593], [2.976, 3.93, 0.734], [2.5, 4.549, 4.624], [5.133, 4.902, 4.224], [9.261, 8.001, 10.106], [8.678, 0.31, 1.065], [4.998, 4.494, 9.562], [7.499, 5.455, 2.51], [4.568, 7.404, 7.842], [2.232, 6.435, 2.802], [10.297, 10.595, 6.297], [7.942, 2.404, 9.297], [2.185, 4.016, 7.265], [3.446, 2.492, 3.388], [6.456, 7.212, 10.381]], "Sn": [[0.543, 7.186, 2.043], [8.115, 6.995, 3.625], [8.795, 9.281, 6.785], [0.217, 7.384, 9.461], [6.917, 3.916, 4.431], [0.885, 4.066, 5.609], [8.016, 6.726, 9.154], [1.625, 2.508, 0.323], [6.479, 5.482, 0.793], [1.001, 10.26, 0.954], [1.642, 1.561, 3.248]]}}, "structure_relaxed_by_dft": {"cubic_cell_side_angstrom": 10.929, "positions_angstrom": {"Ga": [[2.121, 0.445, 6.079], [3.676, 8.923, 7.052], [4.492, 3.23, 10.875], [9.947, 4.745, 10.439], [7.557, 0.683, 8.675], [3.948, 1.156, 8.582], [5.831, 9.165, 4.443], [1.164, 2.82, 8.28], [5.399, 8.205, 1.588], [5.526, 0.069, 0.163]], "In": [[3.467, 5.424, 8.382], [10.276, 9.832, 3.965], [5.108, 6.387, 5.858], [6.525, 3.628, 8.195], [9.158, 4.863, 6.69], [9.678, 4.07, 2.675], [9.428, 1.678, 10.597], [2.739, 8.457, 3.665], [3.615, 4.818, 2.621], [0.287, 10.374, 8.379], [5.82, 0.706, 6.13], [7.686, 0.948, 2.771], [3.871, 3.283, 5.506], [4.462, 0.655, 3.168], [8.503, 9.279, 0.529], [9.537, 1.724, 5.822], [1.092, 7.545, 6.262], [5.555, 8.744, 9.213]], "O": [[1.825, 6.8, 8.335], [0.375, 0.143, 2.677], [9.973, 6.217, 2.933], [7.918, 2.95, 3.105], [10.929, 5.813, 6.014], [9.904, 5.761, 8.776], [0.735, 8.305, 4.278], [4.743, 1.487, 10.319], [10.146, 3.538, 4.6], [5.639, 2.334, 4.841], [1.369, 1.037, 7.766], [5.889, 0.826, 1.743], [6.343, 10.879, 4.161], [10.277, 8.869, 1.74], [8.04, 5.49, 4.974], [3.261, 7.542, 5.572], [2.739, 10.816, 4.257], [4.847, 4.587, 6.931], [5.817, 1.611, 8.019], [0.242, 6.177, 0.217], [7.443, 8.284, 7.862], [6.339, 7.461, 4.598], [8.803, 8.519, 4.849], [0.468, 0.884, 10.716], [10.54, 3.16, 7.121], [7.699, 0.07, 6.885], [9.076, 0.565, 4.193], [0.328, 3.423, 9.866], [9.453, 3.464, 0.751], [7.378, 5.477, 7.675], [4.598, 9.144, 3.026], [0.889, 9.193, 10.034], [2.541, 0.841, 1.38], [1.151, 1.862, 5.185], [5.529, 3.794, 1.363], [7.273, 8.415, 2.105], [9.341, 0.051, 9.103], [2.735, 2.468, 9.414], [1.996, 8.672, 1.647], [7.823, 3.128, 6.259], [5.066, 9.642, 6.05], [10.462, 8.322, 7.638], [1.943, 9.575, 6.791], [0.751, 3.001, 2.14], [4.793, 9.306, 0.251], [6.868, 10.349, 9.934], [3.697, 1.377, 6.602], [8.008, 5.166, 10.43], [4.111, 10.17, 8.512], [4.876, 6.456, 1.575], [2.953, 3.954, 0.735], [2.492, 4.54, 4.594], [5.135, 4.907, 4.254], [9.239, 7.956, 10.098], [8.665, 0.318, 1.064], [5.036, 4.527, 9.616], [7.524, 5.5, 2.399], [4.557, 7.373, 7.863], [2.236, 6.425, 2.801], [10.305, 10.588, 6.288], [7.96, 2.412, 9.269], [2.18, 4.013, 7.234], [3.447, 2.476, 3.386], [6.462, 7.229, 10.384]], "Sn": [[0.556, 7.171, 2.032], [8.106, 6.988, 3.587], [8.789, 9.282, 6.767], [0.206, 7.352, 9.436], [6.893, 3.888, 4.466], [0.877, 4.06, 5.584], [7.982, 6.724, 9.111], [1.622, 2.517, 0.319], [6.432, 5.449, 0.736], [1.034, 10.236, 0.939], [1.638, 1.567, 3.241]]}}, "run_times": ["r²SCAN response to a field in our DFT code, 4 runs (98 to 103 atoms): 25 to 34 s each on one H100."]}